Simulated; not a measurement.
{"formula": "CoIr4", "space_group": "I4/m", "property": "surface energy and work function", "of": {"face": "(1 0 0)", "terminations": ["Co, with Ir at 0.62 Å beneath it as cut", "Ir, with Ir at 0.59 Å, Ir at 1.17 Å and Ir at 1.76 Å beneath it as cut"]}, "method": {"name": "r²SCAN on a slab", "program": "dft", "known_error": "In our r²SCAN tests on four faces of Fe and Ni, work functions were 0.25 to 1.0 eV too low, and Fe's mean surface energy matched measurement; other magnets' are untested."}, "notes": ["The slab was started in the crystal's magnetic order, and no other was tried at the face.", "The surface stress is rough: in our test on one face of a metal, it went from 0.8 to 1.9 N/m with the mesh and the thickness.", "The moments are sizes, for each element's outermost atoms, however deep those lie. Each is within a sphere whose radius is about 0.4 of its atom's shortest bond, so a change in that bond at the face changes the value by that alone.", "The cut breaks 35.1 Ir–Ir (2.67 to 2.72 Å) and 26.3 Co–Ir (2.66 to 2.69 Å) bonds per nm², for the two new faces together.", "The slab's two sides differ, so its energy and stress are their means, and any pair of numbers is in the order of the terminations.", "The slab is bare and stoichiometric. A learned potential (PET-OMat) chose its cut and starting positions, from which r²SCAN relaxed it, with its middle held. A reconstruction may have been missed, and no other thickness was tried.", "The values leave out spin–orbit coupling.", "The remaining notes are on the crystal's structure and ground state.", "r²SCAN puts the magnetic metals Cr, Fe and Co too low in energy beside many of their compounds, so one that has been made can seem unstable, most of all where that element is among its competing phases.", "r²SCAN can give a metal moments that are too large, or that the real one lacks, and can choose the wrong order."], "caution": "The crystal's structure or ground state is in some doubt; see the notes after the results.", "structure": {"cell": {"a": 5.992, "c": 3.801}, "sites": [["Co", "2a", 0, 0, 0], ["Ir", "8h", 0.2015, 0.397, 0]], "relaxed_in": "r²SCAN", "starting_structure": "a calculated one from the Alexandria database", "slab": {"atoms": 80, "thickness_A": 12.0, "surface_cell": {"a": 3.8, "b": 23.97, "gamma": 90.0}}}, "values": {"mean_surface_energy_J_per_m2": 3.08, "work_function_eV": [4.74, 5.25], "mean_tensile_surface_stress_averaged_over_directions_N_per_m": 2.6, "outer_atoms_move_out_from_slab_middle_A": [{"Co": -0.17}, {"Ir": -0.14}], "moment_within_spheres_of_topmost_atoms_μB": [{"Co": 2.16}, {"Co": 2.04}], "their_moment_within_spheres_in_the_crystal_μB": [{"Co": 1.97}, {"Co": 1.97}]}, "ground_state": {"method": "r²SCAN", "program": "dft", "energy_above_hull_meV_per_atom": 6, "magnetic_order": "antiferromagnetic", "kind_of_order_is_decided_in_this_method": false}, "notes_on_the_results": {"notes": ["Another cut of this face gives 3.07 J/m².", "The remaining notes are on the crystal's structure and ground state.", "The magnetic order is undecided, since the lowest states are too close to rank with confidence."]}, "run_times": {"this_property": ["The learned potential PET-OMat, first guess at the structure, which DFT may not use (20 atoms): 19 s on 4 vCPUs (Intel Xeon).", "The learned potential PET-OMat, screening and relaxations of candidate slabs, 3 runs (at most 96 atoms): from 50 s to 76 s (both of those: 1 face) on 16 vCPUs (AMD EPYC), summing to 3.2 min.", "r²SCAN relaxation in a fixed cell, 6 runs (spin-polarised, cell with vacuum): from 87 s (20 atoms, 100 k-points, 5 steps) to 7.5 min (80 atoms, 16 k-points, 5 steps) on 16 vCPUs (AMD EPYC), summing to 34 min.", "r²SCAN single point, 10 runs (spin-polarised): from 94 s (20 atoms, 900 k-points) to 12 min (80 atoms, 36 k-points, cell with vacuum) on 16 vCPUs (AMD EPYC), summing to 58 min.", "Together these used 25 vCPU-hours.", "These runs were for 6 cuts of its faces together."]}}